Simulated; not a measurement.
{"material": "amorphous Si₅₀Al₂₉Zr₂₁ oxide", "nominal_atomic_percent": {"Al": 10.16, "O": 64.97, "Si": 17.51, "Zr": 7.36}, "how_its_cells_were_made": "The learned potential PET-MAD-S 1.6 cooled 6 melts of about 98 atoms (starting temperature 3900 to 4000 K) at 86 to 88 K/ps, with its pressure corrected to DFT's, to 45% of their starting temperature, and then to 300 K in a few ps. VASP, in r²SCAN+rVV10 without spin, then relaxed each glass's atoms and volume at 0 K. Springs kept the hot anions from pairing. So fast a quench leaves more disorder than a real glass has, and the composition may really crystallise or unmix.", "cell": "Number 1 of 6. One cell's values scatter about the glass's.", "atoms_in_the_cell": {"Al": 10, "O": 63, "Si": 17, "Zr": 7}, "structure": {"method": "A learned potential's quench, last relaxed in r²SCAN+rVV10 by our DFT code.", "cubic_cell_side_angstrom": 10.824, "positions_angstrom": {"Al": [[1.06, 0.58, 8.79], [0.43, 4.39, 7.81], [3.3, 4.19, 0.63], [10.76, 3.91, 0.14], [8.72, 7.97, 5.99], [4.89, 3.82, 6.61], [8.11, 3.99, 7.03], [5.08, 2.19, 2.51], [0.72, 7.64, 1.08], [2.47, 4.25, 4.76]], "O": [[2.21, 4.41, 8.03], [9.11, 0.22, 1.41], [2.69, 7.35, 8.84], [9.8, 1.28, 5.19], [5.27, 4.89, 7.9], [5.95, 1.05, 9.49], [7.09, 8.46, 5.47], [4.03, 2.56, 7.46], [4.59, 8.28, 0.32], [7.59, 9.89, 9.09], [10.25, 4.31, 9.31], [9.61, 9.88, 3.66], [1.93, 2.04, 9.17], [1.7, 7.13, 2.34], [1.77, 0.99, 2.91], [8.67, 2.38, 7.29], [10.61, 8.31, 9.08], [10.32, 8.71, 1.45], [7.72, 5.07, 8.44], [2.18, 10.13, 8.34], [2.55, 0.01, 5.34], [10.4, 4.82, 3.84], [4.35, 7.48, 6.67], [9.2, 9.7, 6.19], [0.36, 6.41, 10.61], [6.49, 10.82, 6.97], [8.32, 1.76, 10.34], [0.55, 6.27, 8.1], [9.59, 4.9, 6.52], [2.67, 4.87, 3.18], [1.6, 3.89, 0.65], [6.48, 3.56, 10.08], [5.7, 6.1, 10.06], [4.95, 9.54, 5.2], [8.65, 7.66, 7.71], [7.43, 0.09, 4.62], [3.81, 4.94, 5.73], [0.41, 2.91, 6.87], [3.84, 3.74, 9.89], [10.59, 0.51, 7.54], [8.37, 6.95, 10.77], [3.85, 5.86, 1.16], [6.31, 6.71, 1.65], [6.24, 1.81, 1.25], [3.68, 2.75, 1.56], [2.78, 0.17, 0.18], [1.68, 8.43, 10.66], [4.06, 7.19, 3.47], [6.65, 3.7, 5.92], [6.55, 5.86, 4.62], [1.93, 8.05, 6.24], [8.71, 6.38, 2.56], [5.48, 3.55, 3.54], [10.43, 0.07, 9.89], [10.77, 2.09, 0.48], [8.05, 3.97, 3.54], [7.83, 8.77, 1.95], [4.33, 1.03, 3.57], [9.57, 4.3, 1.32], [9.89, 7.06, 5.14], [4.8, 9.7, 8.52], [1.22, 5.31, 5.66], [2.53, 2.57, 4.84]], "Si": [[3.01, 6.32, 2.64], [6.19, 10.56, 8.56], [9.6, 1.02, 0.12], [9.22, 9.6, 2.12], [6.44, 10.03, 5.56], [6.71, 2.03, 10.57], [10.08, 1.84, 6.71], [10.46, 5.58, 5.26], [5.14, 6.81, 0.55], [2.83, 1.13, 4.19], [9.18, 4.84, 2.75], [1.13, 7.35, 9.4], [6.21, 4.86, 9.17], [6.66, 4.28, 4.31], [3.05, 3.11, 8.63], [9.04, 10.73, 4.88], [7.86, 7.21, 1.48]], "Zr": [[2.66, 6.35, 7.02], [9.39, 9.67, 8.33], [1.97, 1.7, 1.13], [5.3, 7.35, 4.98], [3.18, 9.48, 6.6], [3.35, 9.4, 10.03], [9.36, 6.35, 9.16]]}}, "density": {"method": "The volume that VASP's r²SCAN+rVV10 gave after the learned potential's quench.", "known_error": "It was 4% from the measured density (root mean square) in 45 oxide glasses and dense films.", "g_per_cm3": 3.13}, "thermal_conductivity": {"method": "Calculated by the harmonic theory of Allen and Feldman, in r²SCAN+rVV10 without spin, by our plane-wave PAW DFT code. That relaxed the cell's atoms again at its volume, to 0.003 eV/Å, and found its force constants by perturbation theory, at 500 eV and Γ. They were interpolated to 4×4×4 wavevectors, with the long-ranged forces of the Born charges. A mode's diffusivity sums its couplings to the others by the heat flux, and we gave that sum's delta function a Gaussian's standard deviation of 1.5 meV, which is four spacings of the lower half of the modes. The modes have Bose–Einstein statistics, and the structure is frozen at every temperature. Anharmonicity, the long free paths of sound waves, any electrons' heat and a film's interfaces are left out.", "known_error": "It usually reads low, and it failed its check on films. For about 55 bulk oxide glasses at room temperature, it gave a median 0.8 of the measured value, and 0.65 to 1.1 for eight in ten. About a quarter of those were measured as diffusivities, which we multiplied by our own heat capacities. For 19 oxide and nitride films the median was 0.8 too, but that range was 0.5 to 1.6, and it predicted the changes between one laboratory's films no better than assuming none. In–Zn and In–Ga–Zn oxides read 0.45 to 0.75, and no oxide of Hf or Zr could be checked. Other temperatures are nearly unchecked, and the cold values can be much lower still, as Si₃N₄'s was at 100 K.", "at_300_k_w_per_m_k": 0.895, "along_x_y_and_z_at_300_k_w_per_m_k": [0.876, 0.863, 0.945], "by_temperature_w_per_m_k": {"100 K": 0.429, "150 K": 0.607, "200 K": 0.733, "250 K": 0.826, "300 K": 0.895, "400 K": 0.988, "500 K": 1.04, "600 K": 1.08}}, "dielectric_response": {"method": "Perturbation theory in r²SCAN+rVV10 by our DFT code, on a shifted 2×2×2 mesh, with the ions' part from the harmonic modes at Γ. One soft mode can dominate that part in a cell.", "known_error": "These weren't themselves checked against measurements. In 356 oxide cells both constants were a median 2% above those of a method in VASP, whose static constant erred by about 25% against measured oxides. That one was 1.6 to 1.8 times too high for five of nine films with much La or Zr, and only 0.4 to 0.6 of the four highest measured constants, those of Nb₂O₅, SrTa₂O₆, LaLuO₃ and a bismuth borate.", "electronic_dielectric_constant": 2.78, "static_dielectric_constant": 7.07, "mean_born_charges_e": {"Al": 2.79, "O": -1.84, "Si": 3.36, "Zr": 4.42}}, "run_times": ["r²SCAN+rVV10 relaxation, perturbation theory with a field and Allen–Feldman sums in our DFT code (97 atoms): 369 s on 16 vCPUs (AMD EPYC)."]}